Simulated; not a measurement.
{"formula": "Sc2VGaC", "space_group": "P4/mmm", "property": "electric field gradients and quadrupole couplings", "method": {"name": "r²SCAN", "program": "dft", "known_error": "In our tests on 74 crystals, none a known magnet or with a U, 83 quadrupole couplings lay typically 10% from the measured ones, but small ones can be far off, and in four salts with nearly degenerate d orbitals Fe's Mössbauer splittings were mostly 1.6 to 3 times too large."}, "notes": ["The gradients are for atoms at rest. Vzz is the tensor's principal value of largest size. A coupling is the size of eQVzz/h, for the isotope's tabulated quadrupole moment Q (Stone, IAEA, INDC(NDS)-0833, 2021).", "The gradients are those of the magnetic state, whose order, uneven filling of the orbitals or slight distortion can give a site a gradient or an asymmetry that the structure's symmetry forbids. Where it makes a site's atoms differ, the largest is given. An NQR line leaves out the hyperfine field of that order, which would split it.", "The remaining notes are on the crystal's structure and ground state.", "r²SCAN can give a metal moments that are too large, or that the real one lacks, and can choose the wrong order."], "caution": "Some of these results are doubtful; see the notes after them.", "values": {"sites": {"Sc": {"Vzz_1e21_V_per_m2": -8.8, "asymmetry": 0.17, "isotope": "45Sc", "quadrupole_coupling_size_MHz": 46.8, "highest_NQR_line_MHz": 10.0}, "V": {"Vzz_1e21_V_per_m2": -15.3, "asymmetry": 0.0, "isotope": "51V", "quadrupole_coupling_size_MHz": 19.2, "highest_NQR_line_MHz": 4.12}, "Ga": {"Vzz_1e21_V_per_m2": -2.71, "asymmetry": 0.0, "Vzz_axis": "along c", "isotope": "69Ga", "quadrupole_coupling_size_MHz": 11.2, "highest_NQR_line_MHz": 5.6}, "C": {"Vzz_1e21_V_per_m2": -1.59, "asymmetry": 0.0}}}, "structure": {"cell": {"a": 4.489, "c": 4.002}, "sites": [["Sc", "2e", 0, 0.5, 0.5], ["V", "1a", 0, 0, 0], ["Ga", "1c", 0.5, 0.5, 0], ["C", "1b", 0, 0, 0.5]], "relaxed_in": "r²SCAN", "starting_structure": "a calculated one from the Alexandria database"}, "ground_state": {"method": "r²SCAN", "program": "dft", "energy_above_hull_meV_per_atom": 47, "magnetic_order": "ferromagnetic"}, "notes_on_the_results": {"notes": ["By Löwdin's projections, Ga's p orbital along the axis of Vzz holds 0.97 electrons, and the two across it 0.95 each on average. These counts move charge from anions to cations, so they compare only between sites with like neighbours, and to about 0.03 electron. In our tests an imbalance of under 0.2 electron followed the gradient poorly.", "At Sc, V and C, a coarser mesh of k-points may change the gradient by up to a quarter, or by 0.04 × 10²¹ V/m² where it is small."]}, "run_times": {"this_property": ["r²SCAN single point with electric field gradients (5 atoms, 4,536 k-points, spin-polarised): 38 s on 16 vCPUs (Intel Xeon).", "r²SCAN single point with electric field gradients (5 atoms, 2,156 k-points, spin-polarised): 2.2 min on 4 vCPUs (Intel Xeon).", "r²SCAN single point (5 atoms, 1,024 k-points, spin-polarised): 46 s on 4 vCPUs (Intel Xeon).", "Together these used 22 vCPU-minutes."]}}